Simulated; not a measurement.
{"formula": "La2CoRuGe2", "space_group": "P-4m2", "property": "altermagnetism and spin splitting", "method": {"name": "r²SCAN", "program": "dft", "known_error": "Its classing of a given order agreed with a second analysis for all 137 antiferromagnets in our tests, so it is as sure as the calculated order and structure."}, "notes": ["In the calculated order, spins are opposed in half of the Co–Co pairs at 4.21 Å and in all at 5.96 Å. The real crystal's pattern can be another.", "The remaining notes are on the crystal's structure and ground state.", "r²SCAN puts the magnetic metals Cr, Fe and Co too low in energy beside many of their compounds, so one that has been made can seem unstable, most of all where that element is among its competing phases."], "caution": "The crystal's structure or ground state is in some doubt; see the notes after the results.", "structure": {"cell": {"a": 4.212, "c": 7.21}, "sites": [["La", "2g", 0, 0.5, 0.3079], ["Co", "1a", 0, 0, 0], ["Ru", "1b", 0.5, 0.5, 0], ["Ge", "2g", 0, 0.5, 0.8204]], "relaxed_in": "r²SCAN", "starting_structure": "a calculated one from the Open Quantum Materials Database"}, "values": {"is_altermagnet": false, "largest_spin_moment_within_a_sphere_μB": 0.36}, "ground_state": {"method": "r²SCAN", "program": "dft", "energy_above_hull_meV_per_atom": 66, "magnetic_order": "antiferromagnetic", "kind_of_order_is_decided_in_this_method": false}, "notes_on_the_results": {"notes": ["It isn't an altermagnet, since a translation takes one spin's atoms to the other's, which makes the two spins' bands the same at every k-point. None of the orders that were searched is one.", "The remaining notes are on the crystal's structure and ground state.", "The magnetic order is undecided, since the lowest states are too close to rank with confidence. Only some starts reach its moments, and DFT often gives such a metal moments that the real one lacks, so this one's may not be real."]}}